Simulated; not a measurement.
{"formula": "NaNi2O4", "space_group": "Pc", "property": "magnetic ground state among collinear orders", "method": {"name": "r²SCAN+U (U = 2.4 eV on Ni)", "program": "dft", "known_error": "On oxides and halides with a U in our tests, it told rightly whether a magnet has a net moment or is an antiferromagnet in 158 of 184, missed measured ordered moments by 0.3 μB on average, and gave an order to 10 of 11 that really have none. Its competing phases and elements may have used any of our builds. Put on one zero, their energies agreed within 0.13 meV per atom in nine of ten, but about one magnetic run in fifty ended in another state."}, "notes": ["The moments are spins alone, and a site's is that within a sphere whose radius is about 0.4 of its atom's shortest bond.", "A label such as Ni1 counts that element's sites, in the structure's order.", "In our tests on oxides, the gap in r²SCAN with a U missed measured ones by 0.5 eV on average, and was about as often too wide as too narrow."], "caution": "Some of these results are doubtful; see the notes after them.", "values": {"magnetic_order": "ferrimagnetic", "kind_of_order_is_decided_in_this_method": true, "net_moment_μB_per_formula_unit": 0.0, "site_moments_μB": {"Ni1": 0.94, "Ni2": -0.05, "Ni4": -0.94, "O2": -0.14, "O5": 0.09, "O6": 0.06, "O7": -0.08, "O8": 0.11}, "list_of_orders": [{"order": "the ground state's order (spins opposed in all of the Ni1–Ni4 pairs at 2.81 Å, all at 2.83 Å and none of the Ni1–Ni1 pairs at 6.19 Å)", "energy_meV_per_magnetic_atom": -2.5}, {"order": "spins opposed in all of the Ni1–Ni4 pairs at 2.81 Å, all at 2.83 Å and all of the Ni1–Ni1 pairs at 6.19 Å", "energy_meV_per_magnetic_atom": -2.4}, {"order": "spins opposed in none of the Ni1–Ni4 pairs at 2.81 Å, all at 2.83 Å and none of the Ni1–Ni1 pairs at 6.19 Å", "energy_meV_per_magnetic_atom": -1.5}, {"order": "parallel spins", "energy_meV_per_magnetic_atom": 0}]}, "structure": {"cell": {"a": 5.692, "b": 4.838, "c": 12.388, "beta": 115.68}, "sites": [["Na", "2a", 0, 0.0164, 0], ["Na", "2a", 0.5023, 0.3585, 0.4978], ["Ni", "2a", 0.2585, 0.006, 0.7507], ["Ni", "2a", 0.507, 0.5023, 0.7496], ["Ni", "2a", 0.7502, -0.0006, 0.2468], ["Ni", "2a", 0.9992, 0.4968, 0.2465], ["O", "2a", 0.0833, 0.1549, 0.3347], ["O", "2a", 0.1955, 0.3152, 0.1608], ["O", "2a", 0.3299, 0.3462, 0.8324], ["O", "2a", 0.4226, 0.1692, 0.6612], ["O", "2a", 0.6143, 0.1805, 0.3421], ["O", "2a", 0.6717, 0.3363, 0.1628], ["O", "2a", 0.8185, 0.3155, 0.8383], ["O", "2a", 0.8899, 0.1743, 0.6544]], "relaxed_in": "r²SCAN+U (U = 2.4 eV on Ni)", "starting_structure": "a calculated one from the Materials Project"}, "ground_state": {"method": "r²SCAN+U", "program": "dft", "energy_above_hull_meV_per_atom": 8}, "notes_on_the_results": {"notes": ["By their coarse meshes of k-points, the list's energies can be several meV off.", "The crystal lies 8 meV per atom above another structure of this formula, one from our own calculations in space group P2_1/m.", "Its opposed Ni moments are equal, as in an antiferromagnet, and it counts as ferrimagnetic only because no symmetry relates their sites. Spins are opposed in all of the Ni1–Ni4 pairs at 2.81 Å and in all at 2.83 Å.", "This is the lowest state found from 19 collinear starts. The list's distances and energies, per magnetic atom, are from rougher runs with fewer k-points, on the structure relaxed from parallel spins. With the full k-points, and relaxed only where that promised a gain, this state lies 2.5 meV per magnetic atom below parallel spins. Relaxing this order promised next to no gain, so its structure is the one to which the parallel start relaxed. The list leaves out further states, from −1.5 up. The atoms that count as magnetic here are half of the Ni.", "The electrons with a U may settle in several states, and this is the lowest that a search found in this cell."]}}